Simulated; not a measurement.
{"formula": "K2NiRhF6", "space_group": "I4/mmm", "property": "band gap", "method": {"name": "HSE06, without phonons or spin–orbit coupling", "program": "dft", "known_error": "In our tests on 44 magnetic insulators of 3d metals, HSE06 missed the measured gap, mostly an edge of absorption, by 0.7 eV on average, and was usually too wide."}, "notes": ["The least direct gap is taken within one spin.", "Excitations within a partly filled d shell can absorb light far below this gap.", "An atomic sphere holds only a third to three quarters of a 4d or 5d ion's spin.", "Coordinates of k are in the reciprocal axes of the conventional cell.", "The remaining notes are on the crystal's structure and ground state.", "r²SCAN+U can choose the wrong magnetic order, or give one to a crystal that really has none."], "caution": "The crystal's structure or ground state is in some doubt; see the notes after the results.", "structure": {"cell": {"a": 5.722, "c": 8.565}, "sites": [["K", "4d", 0, 0.5, 0.25], ["Ni", "2a", 0, 0, 0], ["Rh", "2b", 0, 0, 0.5], ["F", "4e", 0, 0, 0.2288], ["F", "8h", 0.2481, 0.2481, 0]], "relaxed_in": "r²SCAN+U (U = 2.4 eV on Ni)", "starting_structure": "a calculated one from the Alexandria database"}, "values": {"band_gap_eV": 2.88, "gap_type": "indirect", "valence_top_at": "zone-boundary point k = (0.5, 0, 0.5)", "conduction_bottom_at": "Γ", "least_direct_gap_eV": 2.98, "least_direct_gap_at": "zone-boundary point k = (0.5, 0.5, 0.5)", "sizes_of_the_largest_moments_within_atomic_spheres_μB": {"Ni": 1.73, "Rh": 0.67}}, "ground_state": {"method": "r²SCAN+U", "program": "dft", "energy_above_hull_meV_per_atom": 99, "band_gap_eV": 1.05, "magnetic_order": "ferrimagnetic"}, "notes_on_the_results": {"notes": ["Both edges belong to the minority spin.", "The remaining notes are on the crystal's structure and ground state.", "The ground state leaves out spin–orbit coupling, which is strong on Rh, and can change or remove the moments, and with them the order and any gap."]}, "run_times": {"this_property": ["HSE06 single point with band energies (10 atoms, 75 k-points, bands at 6 k-points, spin-polarised): 31 s on 16 vCPUs (Intel Xeon)."]}}